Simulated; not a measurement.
{"formula": "ZnSO4·7H2O", "space_group": "P2_12_12_1", "property": "the elastic constants, and the bulk, shear and Young's moduli", "method": {"name": "small strains, starting from the crystal as relaxed in BEEF-vdW", "program": "VASP 6.6.1", "run_in": "BEEF-vdW", "as_run": ["VASP strained the relaxed crystal, in BEEF-vdW."], "in_general": "The cell is strained slightly along each independent direction, its atoms are relaxed, and the elastic constants are read from the stresses, in the ground state's own method and magnetic order. The moduli are Hill's means for a dense polycrystal at 0 K. They say how a perfect crystal gives at first, and nothing of when it yields or breaks. Our DFT code, VASP or ABINIT gives the forces and stresses, and our own scripts fit the constants to them. Outside our DFT code they also relax the atoms, and they correct VASP's stress for its cutoff.", "caveats": ["The moduli of chains, molecules or separate atoms can depend strongly on how dispersion forces are treated. In our tests on seven such crystals, rVV10 multiplied r²SCAN's bulk modulus by 1.0 to 2.1, most in a noble gas and least in those with hydrogen bonds."]}, "notes": ["VASP strained the relaxed crystal, in BEEF-vdW.", "The moduli of chains, molecules or separate atoms can depend strongly on how dispersion forces are treated. In our tests on seven such crystals, rVV10 multiplied r²SCAN's bulk modulus by 1.0 to 2.1, most in a noble gas and least in those with hydrogen bonds."], "structure": {"cell": {"a": 6.868, "b": 12.048, "c": 12.398}, "sites": [["Zn", "4a", 0.0405, 0.0786, 0.3933], ["H", "4a", -0.0086, 0.5217, 0.3709], ["H", "4a", 0.0191, 0.8942, 0.5226], ["H", "4a", 0.0252, 0.6376, 0.893], ["H", "4a", 0.0496, 0.5702, 0.4823], ["H", "4a", 0.1038, 0.2645, 0.2781], ["H", "4a", 0.1233, 0.7622, 0.1994], ["H", "4a", 0.0983, 0.9082, -0.0049], ["H", "4a", 0.217, 0.5831, 0.9402], ["H", "4a", 0.1674, 0.7857, 0.9674], ["H", "4a", 0.1923, 0.8764, 0.4424], ["H", "4a", 0.1926, 0.4227, 0.7224], ["H", "4a", 0.1983, 0.9223, 0.7261], ["H", "4a", 0.2404, 0.5439, 0.6811], ["H", "4a", 0.2544, 0.9532, 0.246], ["S", "4a", 0.0064, 0.2232, 0.8197], ["O", "4a", 0.0037, 0.2404, 0.3294], ["O", "4a", 0.0159, 0.3474, 0.822], ["O", "4a", 0.0634, 0.5048, 0.4365], ["O", "4a", 0.0746, 0.1771, 0.924], ["O", "4a", 0.0677, 0.9155, 0.4519], ["O", "4a", 0.1054, 0.6305, 0.9577], ["O", "4a", 0.1352, 0.1812, 0.7295], ["O", "4a", 0.197, 0.6864, 0.7016], ["O", "4a", 0.1943, 0.0273, 0.2449], ["O", "4a", 0.1922, 0.8639, 0.9541], ["O", "4a", 0.236, 0.5355, 0.168]], "relaxed_in": "BEEF-vdW", "starting_structure": "a measured one from the Crystallography Open Database"}, "values": {"bulk_modulus_in_GPa": 23, "shear_modulus_in_GPa": 10, "Young's_modulus_in_GPa": 27}, "notes_on_the_results": {"notes": ["Elastic constants in GPa (atoms relaxed under strains of about 1%, x along a and y in the plane of a and b): C₁₁ = 34.6, C₁₂ = 18.8, C₁₃ = 17.8, C₂₂ = 39.0, C₂₃ = 16.6, C₃₃ = 29.4, C₄₄ = 10.0, C₅₅ = 9.7, C₆₆ = 16.2.", "A polycrystal, by Hill's mean: bulk modulus 23.1 GPa, shear modulus 10.1 GPa, Young's modulus 26.5 GPa, Poisson's ratio 0.31."]}, "run_times": {"this_calculation": ["The learned potential PET-OMat, finite-difference Hessian to precondition DFT's relaxation, 7 runs (108 atoms): 51 s to 2.2 min each on 4 vCPUs (AMD EPYC), summing to 14 min.", "VASP, BEEF-vdW relaxation in a fixed cell for the elastic constants, 7 runs (108 atoms, 24 k-points): from 47 min (3 steps) to 5.6 h (18 steps) on 32 vCPUs, summing to 23 h.", "Together these used 735 vCPU-hours."]}}